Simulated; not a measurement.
{"formula": "SrBiSe3", "space_group": "P2_12_12_1", "property": "relaxed structure and formation energy", "method": {"name": "r²SCAN+rVV10", "program": "dft", "known_error": "On compounds with a large volume per atom in our tests, it missed measured formation enthalpies by 0.06 eV per atom and volumes by 1.7% on average. Its competing phases and elements may have used any of our builds. Put on one zero, their energies agreed within 0.13 meV per atom in nine of ten, but about one magnetic run in fifty ended in another state."}, "notes": ["A learned potential took the relaxation's first steps, and DFT finished it. No distortion of lower symmetry was looked for, except any that an order of spins or orbitals brings, so the crystal may be unstable against one.", "The values with spin–orbit coupling rest on a further run, with no atom moved. All the others leave it out. In our tests on four compounds of Pb, formation energies lay 0.12 eV per atom below measured enthalpies on average without the coupling, and 0.03 below with it.", "The hull is built from a list of measured and predicted phases of these elements, in the same method. Most of those were relaxed by a learned potential and then loosely by DFT, which in a few left the potential's cell as it was.", "Without spin–orbit coupling, which lowers free atoms of Tl, Pb, Bi and Po, the cohesive energy is too high.", "A label such as Sr1 counts that element's sites, in the structure's order.", "The formation energy is relative to fcc Sr (ferromagnetic in r²SCAN+rVV10, unlike the real metal; the moments lower that metal by about 8 meV per Sr atom), rhombohedral Bi and trigonal Se.", "Our list of phases has no other structure of this formula, so none was compared.", "Its band edges weren't searched for again with spin–orbit coupling, so its gap with that may be too wide. Its two gaps alone don't show whether spin–orbit coupling has inverted the bands.", "Without spin–orbit coupling, the gap in r²SCAN+rVV10 of a compound of Pb, Bi or Po can be far wider than the real one, as it is in PbTe and Bi₂Te₃.", "With spin–orbit coupling a gap in r²SCAN+rVV10 is usually too narrow, unless the bands are inverted, so it needn't be nearer the real one than the gap without."], "caution": "Some of these results are doubtful; see the notes after them.", "values": {"formation_energy_eV_per_atom": -1.191, "energy_above_hull_meV_per_atom": 0, "cohesive_energy_eV_per_atom": 3.71, "band_gap_eV": 0.7, "gap_is_direct": true, "least_direct_gap_eV": 0.7, "density_g_per_cm3": 6.32, "volume_Å3_per_atom": 28.02, "magnetic_order": "none", "formation_energy_with_spin_orbit_eV_per_atom": -1.142, "band_gap_with_spin_orbit_eV": 0.4, "least_direct_gap_with_spin_orbit_eV": 0.4, "dimensions_of_bonding": 3, "is_polar": false, "nearest_neighbours_Å": {"Se–Se": 2.44, "Bi–Se": 2.66, "Sr–Se": 3.07}, "neighbours": {"Sr1, Sr3 and Sr4": "9 Se at 3.07 to 3.62 Å", "Sr2": "9 Se at 3.13 to 3.83 Å", "Bi1 and Bi2": "6 Se at 2.71 to 3.37 Å", "Bi3": "6 Se (3 at 2.66 to 2.80 and 3 at 3.16 to 3.35 Å)", "Bi4": "6 Se at 2.67 to 3.40 Å [BiSe₆ octahedron, uneven bonds, angles 85 to 95°]", "Se1": "2 Se at 2.44 and 2.45 Å (104° apart) and 4 Sr at 3.10 to 3.62 Å", "Se2": "2 Bi at 2.77 and 2.93 Å (96° apart) and 3 Sr (1 at 3.27, 1 at 3.37 and 1 at 3.72 Å)", "Se3": "5 Bi at 2.85 to 3.35 Å and 1 Sr at 3.50 Å", "Se4 and Se7": "5 Bi at 2.84 to 3.40 Å and 1 Sr at 3.32 to 3.58 Å", "Se5, Se6, Se8 and Se11": "1 Bi at 2.66 to 2.75 Å and 4 Sr at 3.07 to 3.22 Å", "Se9": "3 Bi (1 at 2.79, 1 at 2.80 and 1 at 3.09 Å) and 2 Sr at 3.33 and 3.52 Å", "Se10": "1 Se at 2.44 Å and 4 Sr (3 at 3.18 to 3.26 and 1 at 3.83 Å)", "Se12": "1 Se at 2.45 Å and 4 Sr at 3.19 to 3.37 Å"}, "lowest_mixture_of_other_formulas": [{"formula": "Sr4Bi6Se13", "space_group": "P2_1/m", "share_of_atoms": 0.767, "formation_energy_eV_per_atom": -1.122, "structure_is_from": "the Materials Project"}, {"formula": "SrSe", "space_group": "Fm-3m", "share_of_atoms": 0.133, "formation_energy_eV_per_atom": -2.388, "structure_is_from": "the Materials Project"}, {"formula": "Se", "share_of_atoms": 0.1}], "energy_above_that_mixture_meV_per_atom": -12}, "structure": {"cell": {"a": 4.228, "b": 15.819, "c": 33.517}, "sites": [["Sr", "4a", 0.1975, 0.0332, 0.0768], ["Sr", "4a", 0.2292, 0.9609, 0.2073], ["Sr", "4a", 0.226, 0.1182, 0.9533], ["Sr", "4a", 0.2403, 0.1866, 0.8266], ["Bi", "4a", 0.228, 0.7997, 0.7722], ["Bi", "4a", 0.2265, 0.7007, 0.8903], ["Bi", "4a", 0.2264, 0.5533, 0.1393], ["Bi", "4a", 0.2271, 0.6296, 0.0153], ["Se", "4a", 0.0989, 0.3061, 0.9079], ["Se", "4a", 0.2019, 0.6368, 0.2763], ["Se", "4a", 0.2056, 0.7576, 0.166], ["Se", "4a", 0.2059, 0.8324, 0.0485], ["Se", "4a", 0.2141, 0.5395, 0.8631], ["Se", "4a", 0.2134, 0.4683, 0.9916], ["Se", "4a", 0.2156, 0.8984, 0.9281], ["Se", "4a", 0.2254, 0.3932, 0.1146], ["Se", "4a", 0.2243, 0.9795, 0.8083], ["Se", "4a", 0.2373, 0.167, 0.1474], ["Se", "4a", 0.2426, 0.639, 0.7405], ["Se", "4a", 0.2551, 0.7724, 0.5364]], "relaxed_in": "r²SCAN+rVV10", "before_relaxation": {"source": "a calculated one from the Materials Project", "space_group": "P2_12_12_1", "cell": {"a": 4.268, "b": 16.127, "c": 33.813}, "sites": [["Sr", "4a", 0.2126, 0.033, 0.0769], ["Sr", "4a", 0.2293, 0.9541, 0.2064], ["Sr", "4a", 0.2378, 0.1192, 0.9535], ["Sr", "4a", 0.2461, 0.1854, 0.8267], ["Bi", "4a", 0.2279, 0.8011, 0.7715], ["Bi", "4a", 0.2376, 0.7016, 0.8907], ["Bi", "4a", 0.2387, 0.5531, 0.139], ["Bi", "4a", 0.2425, 0.6296, 0.0154], ["Se", "4a", 0.1098, 0.3057, 0.908], ["Se", "4a", 0.2032, 0.6388, 0.2777], ["Se", "4a", 0.2147, 0.7549, 0.1653], ["Se", "4a", 0.219, 0.8309, 0.0477], ["Se", "4a", 0.2247, 0.5407, 0.8632], ["Se", "4a", 0.2281, 0.4689, 0.9918], ["Se", "4a", 0.2293, 0.8948, 0.9273], ["Se", "4a", 0.2357, 0.3934, 0.1145], ["Se", "4a", 0.2355, 0.978, 0.8081], ["Se", "4a", 0.2391, 0.1682, 0.1469], ["Se", "4a", 0.2386, 0.6397, 0.7407], ["Se", "4a", 0.247, 0.7719, 0.5358]]}}, "notes_on_the_results": {"notes": ["With a gap as narrow as this crystal's, r²SCAN+rVV10 can put the wrong valley lowest, as it does in Ge.", "Its formula gives only the ratio of its atoms. Judged by their distances, some form Se3 groups.", "Through their 9 Se, Sr1, Sr3 and Sr4 each share faces with 4 Sr, edges with 4 Sr and 4 Bi, and corners with 4 Sr and 1 Bi. Through its 9 Se, Sr2 shares faces with 4 Sr and 1 Bi, edges with 2 Sr and 4 Bi, and corners with 4 Sr and 5 Bi. Through its 6 Se, Bi1 shares a face with 1 Sr, edges with 4 Sr and 5 Bi, and corners with 3 Sr and 2 Bi (Bi–Se–Bi 173 to 177°). Through their 6 Se, Bi2 and Bi4 each share edges with 4 Sr and 8 Bi, and corners with 1 Sr and 4 Bi (Bi–Se–Bi 172 to 179°). Through its 6 Se, Bi3 shares edges with 4 Sr and 7 Bi, and corners with 3 Sr and 2 Bi (Bi–Se–Bi 172 to 174°).", "The relaxed crystal is itself among the listed phases, one from the Materials Project, and the Materials Project or the COD lists a sample in its space group.", "No moments survive from a start with parallel spins.", "The band gap is direct, at Γ."]}, "run_times": {"relaxation_and_ground_state": ["The learned potential PET-MAD, first guess at the structure, which DFT may not use (80 atoms): 16 s on 4 vCPUs (AMD EPYC).", "r²SCAN+rVV10 single point (80 atoms, 8 k-points, spin-polarised): 7 s on one H100 GPU.", "r²SCAN+rVV10 single point (80 atoms, 20 k-points): 2.7 min on 16 vCPUs (AMD EPYC).", "r²SCAN+rVV10 single point (80 atoms, 10 k-points): 4.1 min on 4 vCPUs (Intel Xeon 6975P-C).", "r²SCAN+rVV10 relaxation (80 atoms, 12 k-points, 9 steps): 11 s on one H100 GPU.", "r²SCAN+rVV10 single point with band energies (80 atoms, 16 k-points, bands at 46 k-points): 6.3 min on 16 vCPUs (AMD EPYC).", "r²SCAN+rVV10 single point with band energies, 2 runs (80 atoms, 16 k-points): 6 s (bands at 7 k-points) and 6 s (bands at 8 k-points) on one H100 GPU.", "r²SCAN+rVV10+SOC single point with band energies (80 atoms, 10 k-points, bands at 13 k-points): 23 s on one H100 GPU.", "Together these used 2.7 vCPU-hours and 53 s of an H100."]}}